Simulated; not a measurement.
{"subject": "Segregation of Cu in place of Mo to the (103)[010] symmetric tilt boundary of MoSi2 (C11b)", "series": ["Guests in place of Mo at the (103)[010] symmetric tilt boundary of MoSi2 (C11b), in which the guest changes", "Cu in place of Mo at the grain boundaries of MoSi2 (C11b), in which the boundary changes"], "method": "Plane-wave PAW r²SCAN, at a cutoff of 450 eV, with no spin–orbit coupling, zero-point energy or entropy. The periodic cell has 180 sites and one guest for every 0.99 nm² of the boundary, 10.1 Å from its images. Its size is fixed, and its second boundary, whose atoms are held, is 12.1 Å away. The learned potential PET-MAD proposed forms at the boundary from 24 starts. r²SCAN relaxed 2 of those forms, mostly the likeliest to be lowest. The perfect crystal, in a cell of 81 sites, was searched likewise. Throughout, the perfect crystal included, the guest replaces one Mo atom. It may prefer another sort of site, which isn't compared here. A guest beside a vacancy wasn't tried, and a large one may lie lower there. Relaxations ran to 0.015 eV/Å, looser than the program's default, on 4 k-points with a Gaussian smearing of 0.25 eV. Each energy is a single point on 24 k-points, at a smearing of 0.15 eV, with a search for lower electronic states, extrapolated to no smearing. In those the program solves a few k-points and interpolates to the rest, which isn't its default, and the search's trials take a coarser mesh. The other cells' meshes are about as dense. The other methods are such single points on r²SCAN's lowest structures, scaled to their own volume of MoSi2: PBEsol (360 eV, lengths × 0.9978) and RPBE (360 eV, lengths × 1.0101). Neighbours are an element's atoms up to 1.25 times as far as its nearest. A segregation energy is a form's energy less that of the guest's lowest form in the perfect crystal, so a negative one means that the boundary binds it. The perfect crystal's lowest form was also relaxed in r²SCAN in a cell of 432 sites. That changes its lowest energy by -0.04 eV in r²SCAN, -0.04 eV in PBEsol and -0.03 eV in RPBE, and the segregation energies count from there. Whether the guest would dissolve or precipitate isn't tested.", "known_errors": "In our tests on 6 cases in conducting compounds, twice the area moved the lowest segregation energy by 0.03 eV on average (3% of the mean size, and at most 0.05 eV), and the change in the work of separation by 0.02 eV on average (2% of the mean size, and at most 0.03 eV). Harder searches on other potentials found a form over 0.05 eV lower, in the bulk or at the boundary, in 1 of 20 random cases, and on the faces in 1 of 20. The wider cells were of NiAl, RuAl and TiN, the searches were in those, ZrN and TaN, and neither had a silicide or an antisite. In MoSi2 and WSi2 a defect's energy can converge slowly with the cell's size. So a weak binding's sign may differ at a lower coverage. ", "lab_check": "Too few measurements could be compared to pass or fail our segregation energies in conducting compounds. Against the only one, a loosely measured free energy in NiAl, r²SCAN bound the guest too strongly, by 438% of the measured size.", "clean_boundary": {"method": "r²SCAN", "crystal": "C11b", "disorientation_deg": 78.4, "energy_J_m2": 0.788, "excess_volume_A": -0.0, "work_of_separation_J_m2": 4.03, "roomiest_hole_radius_A": 1.75, "roomiest_hole_radius_in_the_bulk_A": 1.73, "repeat_in_coincidence_cells": 1, "found_by": "A search of 3,470 trials on interatomic potentials, ranked by the learned PET-MAD, varied the grains' slide, the boundary's number of atoms and its repeat, at the crystal's composition. r²SCAN relaxed the lowest candidates, and this is the lowest of those that ended soundly, or the simplest that ties with it."}, "in_the_perfect_crystal": [{"form": "in place of Mo", "r²SCAN": {"site_without_the_guest": {"neighbours": "10 Si at a mean 2.60 Å and 4 Mo at a mean 3.20 Å", "Voronoi_volume_A3": 13.3}, "guest_to_neighbours_A": {"Si": [2.61, 2.61, 2.62, 2.62, 2.62, 2.62, 2.62, 2.62, 2.65, 2.65], "Mo": [3.22, 3.22, 3.23, 3.23]}, "guest_Voronoi_volume_A3": 13.6, "largest_move_of_the_host_A": 0.03, "guest_Bader_charge_e": 0.01}}], "at_the_boundary": [{"form": "in place of Mo, 2.0 Å from the plane (the roomiest site)", "such_places_per_nm2": 10.09, "r²SCAN": {"site_without_the_guest": {"neighbours": "10 Si at a mean 2.62 Å and 4 Mo at a mean 3.20 Å", "Voronoi_volume_A3": 13.4}, "guest_to_neighbours_A": {"Si": [2.43, 2.44, 2.51, 2.54, 2.54, 2.66, 2.66, 2.82, 2.88, 2.89], "Mo": [2.97, 3.19, 3.2, 3.49]}, "guest_Voronoi_volume_A3": 13.5, "largest_move_of_the_host_A": 0.13, "guest_Bader_charge_e": -0.06, "segregation_energy_eV": -0.67}}, {"form": "in place of Mo, on the plane (the tightest site)", "such_places_per_nm2": 5.04, "r²SCAN": {"site_without_the_guest": {"neighbours": "10 Si at a mean 2.60 Å and 4 Mo at a mean 3.20 Å", "Voronoi_volume_A3": 13.1}, "guest_to_neighbours_A": {"Si": [2.52, 2.52, 2.53, 2.53, 2.66, 2.66, 2.66, 2.66, 2.72, 2.72], "Mo": [3.22, 3.22, 3.3, 3.3]}, "guest_Voronoi_volume_A3": 13.5, "largest_move_of_the_host_A": 0.1, "guest_Bader_charge_e": -0.05, "segregation_energy_eV": 0.33}}], "lowest_form": {"segregation_energy_eV": {"r²SCAN": -0.67, "PBEsol": -0.61, "RPBE": -0.6}, "agreement": "The methods agree on the sign. In r²SCAN, PBEsol and RPBE the boundary binds the guest. They span 0.07 eV, or 10% of the largest."}, "cohesion": {"method": "The cell is parted at the weakest cut that was found for the clean boundary (others may be as weak) by 13 Å of vacuum, with a dipole correction, and relaxed. The change in the work of separation is the guest's energy on the faces less that in its lowest form at the boundary (Rice and Wang's measure), so a positive one strengthens it and a negative one embrittles it. This is ideal brittle parting, with no plasticity, and it matters only as far as the guest gathers there. r²SCAN relaxed 1 of the potential's forms on the faces.", "lab_check": "Too few measurements could be compared to pass or fail our changes to cohesion in conducting compounds. r²SCAN had the right sign for 0 of 2 guests that mechanical tests find to strengthen NiAl's boundaries, or for 2 of 2 with the guest left where the cut finds it. No other compound was checked.", "with_the_guest_in_its_lowest_form_on_or_just_under_either_face": {"form": "in place of Mo, 0.3 Å beneath the outermost plane of a face that ends in Mo and Si, though open to the vacuum", "r²SCAN": {"site_without_the_guest": {"neighbours": "7 Si at a mean 2.55 Å and 3 Mo at a mean 3.19 Å"}, "guest_to_neighbours_A": {"Si": [2.42, 2.42, 2.44, 2.63, 2.63, 2.65, 2.65], "Mo": [2.99, 3.15, 3.16]}, "largest_move_of_the_host_A": 0.1, "guest_Bader_charge_e": -0.11, "change_in_work_function_eV": 0.0, "segregation_energy_eV": -3.0}, "change_in_work_of_separation_eV_per_guest": {"r²SCAN": -2.33, "PBEsol": -2.21, "RPBE": -2.11}, "at_this_coverage": {"r²SCAN": {"J_m2": -0.38, "percent_of_the_clean_work": -9.3}}, "agreement": "The methods agree on the sign. In r²SCAN, PBEsol and RPBE it lowers the work of separation of the boundary. They span 0.22 eV, or 9% of the largest."}, "with_the_guest_left_where_that_cut_finds_it": "the same form"}, "structure": {"about": "The lowest form at the boundary, relaxed in r²SCAN, in Å, from the guest outwards. The boundary is normal to z.", "cell": [[8.004, 6.192, 0.0], [-8.004, 6.192, 0.0], [0.0, 0.0, 24.246]], "atoms": "Cu 0.00 0.00 0.00; Si -1.64 0.37 -1.76; Si 1.65 0.37 -1.76; Si 0.01 -1.76 -1.79; Si -1.58 1.97 0.29; Si 1.58 1.97 0.29; Si -1.57 -2.12 0.31; Si 1.58 -2.12 0.31; Si 0.00 1.65 2.29; Si 1.63 -0.56 2.31; Si -1.63 -0.56 2.31; Mo 0.01 2.40 -1.74; Mo -3.17 -0.07 0.30; Mo 3.19 -0.07 0.30; Mo 0.00 -2.60 2.33; Si 0.01 0.75 -3.77; Si -3.19 -1.73 -1.74; Si 3.20 -1.73 -1.74; Si 0.01 4.07 0.28; Mo -0.01 -0.06 4.21; Si 0.00 -4.21 0.30; Si -3.20 1.60 2.32; Si 3.20 1.60 2.32; Mo -1.59 -1.30 -3.75; Mo 1.60 -1.30 -3.75; Mo -3.20 2.40 -1.73; Mo 3.22 2.40 -1.73; Mo -1.59 -3.79 -1.72; Mo 1.60 -3.78 -1.72; Mo 1.60 3.64 2.30; Mo -1.60 3.64 2.30; Mo 3.21 -2.57 2.31; Mo -3.21 -2.57 2.31; Si -1.60 2.83 -3.75; Si 1.61 2.83 -3.75; Si -3.20 0.75 -3.78; Si 3.22 0.75 -3.78; Si 1.60 1.99 4.33; Si -1.61 1.99 4.33; Si 0.01 -3.37 -3.75; Si -1.60 4.46 -1.75; Si 1.61 4.46 -1.75; Si 1.61 -2.14 4.33; Si -1.62 -2.14 4.33; Si -4.80 0.36 -1.73; Si 4.82 0.36 -1.73; Si -4.80 1.99 0.29; Si 4.81 1.99 0.29; Si -4.80 -2.14 0.29; Si 4.81 -2.14 0.29; Si 4.80 -0.55 2.32; Si -4.80 -0.55 2.32; Si 1.61 -4.60 2.31; Si -1.61 -4.60 2.31; Mo 3.20 -0.08 4.36; Mo -3.21 -0.09 4.36; Si 0.01 -0.88 -5.77; Si -0.01 4.06 4.33; Si -3.19 -3.36 -3.74; Si 3.21 -3.36 -3.74; Si -0.01 -4.22 4.33; Si 0.01 -5.85 -1.72; Si 0.00 5.65 2.31; Mo -1.60 1.18 -5.78; Mo 1.61 1.18 -5.78; Mo 0.01 4.88 -3.75; Mo -4.79 -1.31 -3.76; Mo 4.81 -1.31 -3.76; Mo -6.37 -0.08 0.28; Mo 6.39 -0.08 0.28; Si 1.60 0.35 6.34; Si -1.62 0.35 6.34; Si -0.01 -1.74 6.36; Si 0.01 3.23 -5.79; Si -3.19 -0.88 -5.77; Si 3.21 -0.88 -5.77; Si -1.59 -2.97 -5.79; Si 1.61 -2.97 -5.79; Si 4.80 1.97 4.34; Si -4.81 1.97 4.34; Mo -0.01 2.38 6.34; Si 4.80 -2.13 4.33; Si -4.81 -2.13 4.33; Si 3.20 -1.74 6.37; Si -3.21 -1.74 6.37; Si -3.20 3.23 -5.79; Si 3.21 3.23 -5.79; Si -6.40 0.75 -3.77; Si 6.41 0.75 -3.77; Mo 3.19 2.39 6.35; Mo -3.21 2.39 6.35; Mo 1.59 -3.79 6.35; Mo -1.61 -3.79 6.35; Mo -4.80 1.18 -5.78; Mo 4.81 1.18 -5.78; Mo 0.01 -5.01 -5.77; Mo 6.40 -0.08 4.33; Mo -6.42 -0.08 4.33; Si 1.59 4.45 6.37; Si -1.61 4.45 6.37; Si 0.01 1.59 -7.80; Si 4.80 0.34 6.35; Si -4.81 0.34 6.35; Si -1.59 -0.49 -7.80; Si 1.61 -0.49 -7.80; Mo 0.01 -2.54 -7.79; Si -0.01 0.74 8.38; Si -3.19 1.59 -7.80; Si 3.21 1.59 -7.80; Mo 1.59 -1.31 8.36; Mo -1.60 -1.31 8.36; Si -0.01 -5.85 6.34; Si -6.40 -0.88 -5.76; Si 6.41 -0.88 -5.76; Mo -1.59 3.65 -7.79; Mo 1.62 3.65 -7.79; Mo -3.19 -2.54 -7.80; Mo 3.22 -2.54 -7.80; Si 1.59 2.82 8.36; Si -1.61 2.82 8.36; Si 3.19 0.74 8.39; Si -0.01 -3.37 8.36; Si -3.21 0.74 8.39; Si -4.80 -0.49 -7.80; Si 4.81 -0.49 -7.80; Si -1.59 -4.60 -7.80; Si 1.61 -4.60 -7.80; Si 3.19 -3.37 8.36; Si -3.21 -3.37 8.36; Si 0.01 5.71 -7.80; Mo -0.01 4.88 8.37; Mo 4.80 -1.31 8.37; Mo -4.81 -1.31 8.37; Mo 0.00 -0.06 -9.82; Si 1.60 1.96 -9.82; Si -1.60 1.96 -9.82; Si -1.60 -2.07 -9.82; Si 1.60 -2.07 -9.82; Mo 3.20 -0.06 -9.82; Mo -3.20 -0.06 -9.82; Si -0.01 -0.88 10.38; Si 6.40 0.74 8.39; Mo 1.59 1.17 10.39; Mo -1.61 1.17 10.39; Si -6.41 0.74 8.39; Si 0.00 4.12 -9.82; Si 0.00 -4.23 -9.82; Si -0.01 3.22 10.40; Si 3.19 -0.88 10.38; Si -3.21 -0.88 10.38; Si 1.59 -2.97 10.40; Si -1.61 -2.97 10.40; Si 4.80 1.96 -9.82; Si -4.80 1.96 -9.82; Si 4.80 -2.07 -9.82; Si -4.80 -2.07 -9.82; Si 3.19 3.22 10.40; Si -3.21 3.22 10.40; Mo 4.79 1.17 10.39; Mo -4.81 1.17 10.39; Mo -0.01 -5.02 10.39; Mo 6.40 -0.06 -9.82; Mo -6.40 -0.06 -9.82; Si -0.01 1.59 -11.83; Si 1.59 -0.49 -11.84; Si -1.61 -0.49 -11.84; Mo -0.02 -2.54 -11.84; Si 6.39 -0.89 10.38; Si -6.41 -0.89 10.38; Si 3.19 1.59 -11.83; Si -3.21 1.59 -11.83; Mo 1.58 3.65 -11.84; Mo -1.62 3.65 -11.84; Mo 3.19 -2.54 -11.84; Mo -3.22 -2.54 -11.84; Si 4.79 -0.49 -11.84; Si -4.81 -0.49 -11.84; Si 1.59 -4.60 -11.83; Si -1.61 -4.60 -11.83; Si -0.01 5.70 -11.84"}, "run_times": ["relaxations with the learned potential PET-MAD, which propose the guest's sites, 3 runs (81 to 180 atoms): 52 to 136 s each on 16 vCPUs (AMD EPYC).", "r²SCAN relaxation, 10 runs (81 to 180 atoms): 65 to 665 s each on 8 vCPUs (AMD EPYC, Intel Xeon).", "r²SCAN single point, with a search for lower electronic states, in the DFT code, 4 runs (81 atoms): 231 to 467 s each on 8 vCPUs (AMD EPYC, Intel Xeon).", "PBEsol stresses of the perfect crystal, for its lattice, in the DFT code (3 atoms): 20 s on 16 vCPUs (AMD EPYC).", "PBEsol single point, with a search for lower electronic states, in the DFT code, 4 runs (81 atoms): 82 to 170 s each on 8 vCPUs (AMD EPYC).", "RPBE stresses of the perfect crystal, for its lattice, in the DFT code (3 atoms): 19 s on 16 vCPUs (AMD EPYC).", "RPBE single point, with a search for lower electronic states, in the DFT code, 4 runs (81 atoms): 97 to 135 s each on 8 vCPUs (AMD EPYC).", "r²SCAN single point, with a search for lower electronic states, in the DFT code, 2 runs (180 atoms): 28 to 52 s each on one H200.", "r²SCAN single point, with a search for lower electronic states, in the DFT code, 3 runs (180 atoms): 550 to 1,304 s each on 16 vCPUs (AMD EPYC, Intel Xeon).", "PBEsol single point, with a search for lower electronic states, in the DFT code, 4 runs (180 atoms): 389 to 1,061 s each on 16 vCPUs (AMD EPYC, Intel Xeon).", "RPBE single point, with a search for lower electronic states, in the DFT code, 4 runs (180 atoms): 198 to 1,712 s each on 16 vCPUs (AMD EPYC, Intel Xeon).", "rev-vdW-DF2 stresses of the perfect crystal, for its lattice, in the DFT code (3 atoms): 36 s on 16 vCPUs (Intel Xeon).", "rev-vdW-DF2 single point, with a search for lower electronic states, in the DFT code, 2 runs (81 atoms): 104 to 126 s each on 8 vCPUs (AMD EPYC).", "r²SCAN relaxation (432 atoms): 20 s on one H100.", "r²SCAN single point, with a search for lower electronic states, in the DFT code, 2 runs (432 atoms): 64 to 69 s each on one H100.", "PBEsol single point, with a search for lower electronic states, in the DFT code, 2 runs (432 atoms): 31 to 38 s each on one H100.", "RPBE single point, with a search for lower electronic states, in the DFT code, 2 runs (432 atoms): 32 to 33 s each on one H100.", "rev-vdW-DF2 single point, with a search for lower electronic states, in the DFT code, 2 runs (432 atoms): 35 to 36 s each on one H100."]}